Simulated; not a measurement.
{"material": "amorphous Al₃₈Hf₃₇Si₂₅ oxide", "family": "amorphous high-κ oxides", "design": {"base": "Al", "second": "Hf", "second_percent": 37, "third": "Si", "third_percent": 25, "fourth": null, "fourth_percent": 0, "nitrogen": 0}, "nominal_atomic_percent": {"Al": 13.52, "Hf": 13.17, "O": 64.41, "Si": 8.9}, "method": "One cell of this glass, which learned potentials quenched from the melt and DFT then relaxed. One cell's values scatter about the glass's. Springs kept the hot anions from pairing. So fast a quench leaves more disorder than a real glass has, and the composition may really crystallise or unmix. VASP then calculated the cells in r²SCAN+rVV10 at one k-point, without spin. A cell counts as relaxed if no force is over 0.15 eV/Å. A learned potential proposes how the ions follow a strain or a field, and directions in which it slides are pinned. That can leave one cell's modulus a fifth too high. The moduli are Voigt's averages, an upper bound. Neighbours are counted within 1.32 times the cation's usual distance to its three nearest anions, and their means are over the cations. The mean bond length averages each kind of bond's median. The formation energy is from the elements' crystals and molecules, whose runs had their own cutoff and k-meshes, with no correction. The electrons' responses are plain r²SCAN's. The spectrum is of independent electrons on a finer mesh, with the empty bands raised by HSE06's shift. Tauc's line is fitted where α is 30,000 to 200,000 per cm, and no gap is given where it ends well below the cells' lowest transitions. The index is at 633 nm, from ε∞ in a finite field, with that spectrum's dispersion.", "check_against_measurements": {"summary": "Against measurements on dense films and bulk glasses of oxides and oxynitrides, this method's mean error, and its root-mean-square error in a change, were: density 1% low and 5% (45 cases); Young's modulus 18% low and 21% (29 cases); index 1% high and 3% (34 cases); dielectric constant κ 3% low and 37% (76 cases); Tauc gap 13% low and 23% (31 cases, and 1 with no value). Over amorphous materials of all sorts, they were 1% high and 2% for 50 bond lengths, and 1% high and 13% for 53 coordination numbers. No formation energy or thermal conductivity was compared.", "properties": {"density": {"bar": "met", "least_change_taken_as_resolved": "12%"}, "Young's modulus": {"bar": "missed, with an error in a change of 21% (23% among films), against a bar of 11% and 64% for predicting no change", "least_change_taken_as_resolved": "26%"}, "refractive index": {"bar": "missed, with an error in a change of 4.1% among films, against a bar of 3.5% and 19% for predicting no change", "least_change_taken_as_resolved": "7%"}, "dielectric constant κ": {"bar": "missed, with an error in a change of 37% (45% among films), against a bar of 15% and 90% for predicting no change", "least_change_taken_as_resolved": "57%"}, "Tauc gap": {"bar": "missed, with an error in a change of 23%, against a bar of 9% and 39% for predicting no change", "least_change_taken_as_resolved": "26%"}, "mean bond length": {"bar": "missed, with an error in a change of 2.7% among films, against a bar of 2% and 22% for predicting no change", "least_change_taken_as_resolved": "4%"}, "mean coordination number": {"bar": "missed, with an error in a change of 13% (15% among films), against a bar of 10% and 69% for predicting no change", "least_change_taken_as_resolved": "17%"}}}, "atoms_in_the_cell": {"Al": 14, "Hf": 13, "O": 65, "Si": 9}, "density_g_per_cm3": 5.384, "youngs_modulus_gpa": 108.182, "mean_coordination": 4.972, "mean_bond_length_angstrom": 1.908, "formation_energy_ev_per_atom": -3.305, "static_dielectric_constant": 10.184, "refractive_index": 1.783, "tauc_gap_ev": 6.061, "bulk_modulus_gpa": 90.209, "shear_modulus_gpa": 41.605, "electronic_dielectric_constant": 3.116, "hse06_gap_between_levels_at_gamma_ev": 5.886, "failures": [], "structure_from_the_learned_potential": {"cubic_cell_side_angstrom": 10.724, "positions_angstrom": {"Al": [[5.742, 7.126, 9.099], [0.126, 4.073, 5.28], [8.027, 6.11, 7.254], [7.12, 2.529, 5.716], [1.189, 9.828, 2.409], [6.097, 8.498, 5.078], [3.006, 5.271, 10.025], [0.505, 6.717, 0.773], [5.788, 4.267, 7.474], [4.853, 9.991, 10.177], [2.828, 7.863, 9.77], [6.82, 8.23, 1.257], [9.529, 8.827, 7.617], [5.598, 10.105, 7.629]], "Hf": [[8.616, 6.085, 10.067], [8.535, 1.124, 2.126], [6.316, 3.245, 0.308], [9.868, 1.341, 9.768], [4.398, 5.804, 2.799], [1.367, 6.96, 3.831], [0.064, 3.896, 1.84], [1.365, 3.243, 7.838], [9.514, 9.123, 3.836], [4.198, 9.108, 2.213], [9.855, 9.318, 0.347], [4.007, 2.097, 9.105], [3.66, 3.271, 5.27]], "O": [[8.141, 10.672, 3.914], [8.379, 1.366, 6.254], [0.62, 5.83, 5.448], [10.267, 10.515, 2.478], [8.476, 5.845, 5.626], [6.886, 7.217, 10.504], [2.782, 10.406, 2.382], [6.404, 5.903, 7.997], [0.732, 10.668, 0.161], [7.422, 3.08, 4.02], [10.329, 3.676, 3.703], [4.177, 5.005, 6.785], [3.599, 4.959, 0.985], [1.769, 3.007, 1.426], [6.83, 9.573, 6.384], [5.624, 7.4, 2.297], [4.059, 6.548, 9.33], [9.228, 9.62, 5.89], [0.681, 8.355, 1.496], [0.083, 7.706, 7.231], [4.329, 10.408, 6.502], [5.706, 5.177, 4.254], [9.682, 10.013, 8.969], [1.7, 3.409, 5.715], [1.313, 5.281, 7.9], [9.739, 2.355, 1.071], [10.46, 3.206, 9.105], [3.742, 8.727, 0.241], [5.474, 3.058, 6.171], [5.326, 8.816, 8.801], [4.3, 2.516, 0.607], [8.33, 2.219, 8.875], [5.847, 9.723, 0.96], [1.098, 5.772, 2.296], [8.628, 0.216, 0.362], [9.062, 5.149, 8.356], [5.968, 4.391, 1.959], [5.055, 7.377, 5.825], [1.102, 1.12, 8.713], [7.586, 7.919, 4.307], [10.023, 7.53, 10.285], [5.091, 9.665, 4.105], [3.278, 0.346, 9.988], [7.587, 3.782, 7.041], [6.309, 0.894, 5.207], [3.121, 7.519, 2.833], [0.88, 8.957, 4.011], [3.799, 1.424, 4.559], [5.514, 0.557, 8.979], [9.893, 7.111, 3.752], [5.473, 3.484, 9.082], [2.644, 3.663, 9.467], [3.655, 3.701, 3.136], [1.9, 9.115, 9.005], [3.187, 5.801, 4.566], [8.019, 5.491, 3.037], [6.882, 1.809, 1.458], [8.266, 7.648, 8.061], [10.065, 5.349, 0.62], [8.464, 8.616, 1.783], [10.139, 3.406, 6.744], [3.222, 2.347, 7.341], [2.539, 7.193, 6.577], [1.829, 6.537, 10.371], [7.72, 4.47, 10.654]], "Si": [[3.312, 3.384, 1.566], [9.023, 3.478, 8.012], [8.451, 6.513, 4.198], [3.827, 6.372, 5.999], [7.882, 0.007, 5.595], [1.752, 10.607, 9.585], [1.067, 6.521, 6.92], [6.829, 4.411, 3.361], [4.785, 0.298, 5.089]]}}, "structure_relaxed_by_dft": {"cubic_cell_side_angstrom": 10.717, "positions_angstrom": {"Al": [[5.74, 7.124, 9.086], [0.114, 4.082, 5.274], [8.017, 6.097, 7.243], [7.116, 2.527, 5.713], [1.19, 9.832, 2.408], [6.098, 8.486, 5.075], [3.003, 5.263, 10.014], [0.506, 6.711, 0.766], [5.776, 4.264, 7.46], [4.852, 9.988, 10.18], [2.834, 7.855, 9.753], [6.819, 8.223, 1.262], [9.522, 8.822, 7.622], [5.594, 10.105, 7.632]], "Hf": [[8.613, 6.105, 10.053], [8.539, 1.131, 2.139], [6.325, 3.235, 0.277], [9.848, 1.344, 9.779], [4.395, 5.796, 2.79], [1.359, 6.962, 3.801], [0.069, 3.905, 1.834], [1.352, 3.233, 7.818], [9.52, 9.117, 3.839], [4.197, 9.095, 2.217], [9.851, 9.315, 0.36], [3.993, 2.096, 9.096], [3.651, 3.279, 5.269]], "O": [[8.147, 10.668, 3.922], [8.372, 1.368, 6.275], [0.625, 5.834, 5.434], [10.253, 10.507, 2.468], [8.487, 5.834, 5.619], [6.879, 7.233, 10.489], [2.789, 10.399, 2.385], [6.392, 5.902, 7.978], [0.744, 10.647, 0.183], [7.429, 3.067, 4.01], [10.315, 3.68, 3.693], [4.17, 4.995, 6.777], [3.598, 4.951, 0.977], [1.768, 3.0, 1.411], [6.824, 9.564, 6.383], [5.629, 7.392, 2.304], [4.064, 6.539, 9.324], [9.223, 9.613, 5.902], [0.677, 8.334, 1.529], [0.076, 7.7, 7.228], [4.327, 10.412, 6.507], [5.698, 5.16, 4.25], [9.676, 10.005, 8.975], [1.688, 3.419, 5.705], [1.305, 5.275, 7.894], [9.745, 2.35, 1.067], [10.439, 3.198, 9.087], [3.734, 8.719, 0.242], [5.47, 3.052, 6.16], [5.318, 8.813, 8.797], [4.307, 2.514, 0.593], [8.291, 2.245, 8.915], [5.845, 9.716, 0.968], [1.114, 5.753, 2.277], [8.621, 0.213, 0.374], [9.048, 5.146, 8.356], [5.959, 4.371, 1.947], [5.052, 7.371, 5.82], [1.1, 1.127, 8.73], [7.586, 7.909, 4.307], [10.032, 7.531, 10.28], [5.094, 9.655, 4.108], [3.282, 0.347, 9.988], [7.576, 3.783, 7.035], [6.313, 0.891, 5.206], [3.121, 7.508, 2.825], [0.882, 8.959, 4.014], [3.808, 1.433, 4.55], [5.518, 0.564, 8.983], [9.892, 7.102, 3.738], [5.461, 3.482, 9.06], [2.629, 3.659, 9.454], [3.652, 3.696, 3.132], [1.907, 9.112, 8.994], [3.181, 5.798, 4.559], [8.011, 5.48, 3.026], [6.897, 1.822, 1.453], [8.269, 7.629, 8.066], [10.053, 5.348, 0.613], [8.46, 8.605, 1.795], [10.123, 3.408, 6.734], [3.212, 2.346, 7.325], [2.54, 7.19, 6.586], [1.835, 6.536, 10.363], [7.698, 4.506, 10.658]], "Si": [[3.316, 3.373, 1.561], [9.009, 3.478, 8.014], [8.449, 6.502, 4.186], [3.82, 6.367, 5.993], [7.879, 0.007, 5.602], [1.754, 10.599, 9.588], [1.064, 6.517, 6.913], [6.819, 4.394, 3.346], [4.782, 0.299, 5.085]]}}, "run_times": ["melt and quench on the learned potential PET-MAD-S 1.6 (with VASP's single points, to correct its pressure), 6 runs (96 to 104 atoms): 4,236 to 12,791 s each on 4 vCPUs (AMD EPYC, Intel Xeon).", "r²SCAN+rVV10 relaxation in VASP, 6 runs (96 to 104 atoms): 194 to 612 s each on 16 vCPUs (AMD EPYC, Intel Xeon).", "r²SCAN response to a field in VASP, 4 runs (101 to 104 atoms): 1,368 to 1,709 s each on 16 vCPUs (AMD EPYC).", "r²SCAN+rVV10 force constants in VASP, 4 runs (101 to 104 atoms): 686 to 754 s each on 16 vCPUs (AMD EPYC).", "r²SCAN+rVV10 elastic constants in VASP, 6 runs (96 to 104 atoms): 592 to 1,403 s each on 16 vCPUs (AMD EPYC, Intel Xeon).", "HSE06 levels in VASP, 4 runs (101 to 104 atoms): 127 to 223 s each on 16 vCPUs (AMD EPYC, Intel Xeon).", "r²SCAN optical spectrum in VASP, 4 runs (101 to 104 atoms): 359 to 727 s each on 16 vCPUs (AMD EPYC, Intel Xeon)."]}